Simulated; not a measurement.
{"formula": "Tb3FeAlS7", "space_group": "P6_3", "property": "Bader charges", "method": {"name": "r²SCAN, with Bader's analysis of the density", "program": "our DFT code", "known_error": "In our tests on ten compounds of lanthanides with 4f in the core, our DFT code's charge on the lanthanide was 0.03 to 0.08 e higher than VASP's, and no other element's differed by more."}, "notes": ["Sites are numbered by element in the order of the structure's list, and are given only where an element's atoms differ by 0.05 e or more.", "A Bader charge is not an oxidation state: in a salt it's usually smaller, and in an alloy it also counts how the atoms share the space.", "Our own script averages the atoms' charges, and gives any maximum of the density on a bond between two like atoms of a non-metal or metalloid to those atoms.", "The remaining notes are on the crystal's structure and ground state.", "Tb is calculated as trivalent, with its 4f electrons held in the core, so their moment and levels are left out. Its PAW file is pslibrary's, regenerated with an added f projector that was set by agreement with VASP.", "r²SCAN can choose the wrong magnetic order, or give one to a crystal that really has none."], "caution": "The crystal's structure or ground state is in some doubt; see the notes after the results.", "structure": {"cell": {"a": 9.633, "c": 6.147}, "sites": [["Tb", "6c", 0.1542, 0.3776, 0], ["Fe", "2a", 0, 0, 0.1731], ["Al", "2b", "1/3", "2/3", 0.5761], ["S", "2b", "1/3", "2/3", 0.2133], ["S", "6c", 0.1018, 0.2374, 0.4138], ["S", "6c", 0.0914, 0.5698, 0.7296]], "relaxed_in": "r²SCAN", "starting_structure": "a calculated one from the Materials Project"}, "values": {"mean_charges_e": {"Tb": 1.98, "Fe": 1.07, "Al": 2.36, "S": -1.34}, "charges_of_unlike_sites_e": {"S1": -1.42, "S2": -1.25, "S3": -1.41}, "mean_basin_volumes_Å3": {"Tb": 16.1, "Fe": 10.6, "Al": 4.9, "S": 26.2}}, "ground_state": {"method": "r²SCAN", "program": "our DFT code", "energy_above_hull_meV_per_atom": 13, "magnetic_order_without_4f_moments": "antiferromagnetic", "kind_of_order_is_decided_in_this_method": false}, "notes_on_the_results": {"notes": ["The remaining notes are on the crystal's structure and ground state.", "The crystal's relaxation moved far from the starting structure.", "The magnetic order is undecided, since the states that were compared may fill their orbitals differently.", "A distortion to a lower symmetry strains the crystal by up to 0.5% and shifts atoms by up to 0.04 Å, which is averaged out in the structure that is given.", "Without a U, the gap in r²SCAN of a compound with moments on an open d shell can be several times too narrow."]}, "run_times": {"this_property": ["Our DFT code, r²SCAN single point with Bader charges (48 atoms, 40 k-points, spin-polarised): 6.9 min on 16 vCPUs (AMD EPYC)."]}}